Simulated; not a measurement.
{"formula": "SrRh3Sn2", "space_group": "P6/mmm", "property": "relaxed structure and formation energy", "method": {"name": "r²SCAN", "program": "dft", "known_error": "On alloys and other crystals with few anions or none in our tests, it missed measured formation enthalpies by 0.05 eV per atom and volumes by 1.5% on average. Its competing phases and elements may have used any of our builds. Put on one zero, their energies agreed within 0.13 meV per atom in nine of ten, but about one magnetic run in fifty ended in another state."}, "notes": ["A learned potential took the relaxation's first steps, and DFT finished it. No distortion of lower symmetry was looked for, except any that an order of spins or orbitals brings, so the crystal may be unstable against one.", "The values with spin–orbit coupling rest on a further run, with no atom moved. All the others leave it out.", "The hull is built from a list of measured and predicted phases of these elements, in the same method. Most of those were relaxed by a learned potential and then loosely by DFT, which in a few left the potential's cell as it was.", "In our tests the cohesive energies of 22 transition metals missed by 0.4 eV per atom on average, and a compound carries its elements' errors in proportion.", "The states at the Fermi level are averaged over about 0.1 eV.", "The formation energy is relative to fcc Sr (ferromagnetic in r²SCAN, unlike the real metal; the moments lower that metal by about 8 meV per Sr atom), fcc Rh and grey Sn.", "Our list of phases has no other structure of this formula, so none was compared.", "r²SCAN puts grey tin, the reference for Sn, about 0.1 eV per atom too far below white tin, the metal (against the real difference in Mehl et al., arXiv:2010.07168). So a metal's formation energy can be about 0.1 eV too high for each Sn atom, as our fit to measured intermetallics also finds, with a wide scatter. That changes its energy above the hull only where elemental Sn is a competing phase."], "structure": {"cell": {"a": 5.93, "c": 4.009}, "sites": [["Sr", "1a", 0, 0, 0], ["Rh", "3g", 0.5, 0, 0.5], ["Sn", "2c", "1/3", "2/3", 0]], "relaxed_in": "r²SCAN", "before_relaxation": {"source": "a calculated one from the Alexandria database", "space_group": "P6/mmm", "cell": {"a": 5.963, "c": 4.057}, "sites": [["Sr", "1a", 0, 0, 0], ["Rh", "3g", 0.5, 0, 0.5], ["Sn", "2c", "1/3", "2/3", 0]]}}, "values": {"formation_energy_eV_per_atom": -0.603, "energy_above_hull_meV_per_atom": 0, "cohesive_energy_eV_per_atom": 4.71, "band_gap_eV": 0.0, "states_at_fermi_level_per_eV_per_atom": 0.34, "unenhanced_sommerfeld_coefficient_mJ_per_K2_per_mol_of_atoms": 0.8, "density_g_per_cm3": 8.62, "volume_Å3_per_atom": 20.35, "magnetic_order": "none", "formation_energy_with_spin_orbit_eV_per_atom": -0.6, "band_gap_with_spin_orbit_eV": 0.0, "states_at_fermi_level_with_spin_orbit_per_eV_per_atom": 0.34, "dimensions_of_bonding": 3, "is_polar": false, "nearest_neighbours_Å": {"Rh–Sn": 2.64, "Sr–Sn": 3.42}, "neighbours": {"Sr": "6 Sn at 3.42 Å, 12 Rh at 3.58 Å and 2 Sr at 4.01 Å", "Rh": "4 Sn at 2.64 Å, 4 Rh at 2.96 Å and 4 Sr at 3.58 Å", "Sn": "6 Rh at 2.64 Å, 3 Sr at 3.42 Å and 3 Sn at 3.42 Å"}, "lowest_mixture_of_other_formulas": [{"formula": "SrRh2Sn2", "space_group": "P4/nmm", "share_of_atoms": 0.5, "formation_energy_eV_per_atom": -0.679, "structure_is_from": "OQMD"}, {"formula": "Sr4Rh9Sn5", "space_group": "R-3m", "share_of_atoms": 0.3, "formation_energy_eV_per_atom": -0.581, "structure_is_from": "our own calculations"}, {"formula": "Rh3Sn", "space_group": "I4/mmm", "share_of_atoms": 0.2, "formation_energy_eV_per_atom": -0.289, "structure_is_from": "our own calculations"}], "energy_above_that_mixture_meV_per_atom": -32}, "notes_on_the_results": {"notes": ["The relaxed crystal is itself among the listed phases, one from Alexandria.", "No lower state came from starting with parallel spins."]}, "run_times": {"relaxation_and_ground_state": ["The learned potential PET-MAD, first guess at the structure, which DFT may not use (6 atoms): 13 s on 4 vCPUs (AMD EPYC).", "r²SCAN single point, 5 runs (6 atoms): from 8 s (324 k-points, light settings) to 13 s (324 k-points, spin-polarised, light settings) on 4 vCPUs (AMD EPYC), summing to 54 s.", "r²SCAN relaxation (6 atoms, 441 k-points, 4 steps): 12 s on 4 vCPUs (AMD EPYC).", "r²SCAN relaxation (6 atoms, 1,053 k-points, 5 steps): 10 s on 16 vCPUs (AMD EPYC).", "r²SCAN single point with band energies (6 atoms, 490 k-points, bands at 164 k-points): 20 s on 4 vCPUs (AMD EPYC).", "r²SCAN single point with density of states (6 atoms, 175 k-points, 1,400-point k-mesh for the density of states): 14 s on 4 vCPUs (AMD EPYC).", "r²SCAN+SOC single point with density of states (6 atoms, 175 k-points, 1,400-point k-mesh for the density of states): 14 s on 16 vCPUs (AMD EPYC).", "Together these used 14 vCPU-minutes."]}}